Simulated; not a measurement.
{"formula": "MgNiPtGa", "space_group": "I-4m2", "property": "relaxed structure and formation energy", "method": {"name": "r²SCAN", "program": "our DFT code", "known_error": "On alloys and other crystals with few anions or none in our tests, it missed measured formation enthalpies by 0.05 eV per atom and volumes by 1.5% on average. Its competing phases and elements may have used any of our builds. Put on one zero, their energies agreed within 0.13 meV per atom in nine of ten, but about one magnetic run in fifty ended in another state."}, "notes": ["A learned potential took the relaxation's first steps, and DFT finished it. No distortion of lower symmetry was looked for, except any that an order of spins or orbitals brings, so the crystal may be unstable against one.", "The values with spin–orbit coupling rest on a further run, with no atom moved. All the others leave it out. In our tests on six compounds, our DFT code and VASP differed by 0.01 eV per atom on average in the coupling's effect on the formation energy.", "The hull is built from a list of measured and predicted phases of these elements, in the same method. Most of those were relaxed by a learned potential and then loosely by DFT, which in a few left the potential's cell as it was.", "In our tests the cohesive energies of 22 transition metals missed by 0.4 eV per atom on average, and a compound carries its elements' errors in proportion.", "The states at the Fermi level are averaged over about 0.1 eV.", "Our list of phases has no other structure of this formula, so none was compared."], "values": {"formation_energy_eV_per_atom": -0.566, "energy_above_hull_meV_per_atom": 91, "cohesive_energy_eV_per_atom": 4.29, "band_gap_eV": 0.0, "states_at_fermi_level_per_eV_per_atom": 0.29, "unenhanced_sommerfeld_coefficient_mJ_per_K2_per_mol_of_atoms": 0.69, "density_g_per_cm3": 10.43, "volume_Å3_per_atom": 13.84, "magnetic_order": "none", "formation_energy_with_spin_orbit_eV_per_atom": -0.552, "band_gap_with_spin_orbit_eV": 0.0, "states_at_fermi_level_with_spin_orbit_per_eV_per_atom": 0.29, "dimensions_of_bonding": 3, "is_polar": false, "nearest_neighbours_Å": {"Mg–Ni": 2.65, "Mg–Pt": 2.65, "Ni–Ga": 2.65}, "neighbours": {"Mg": "4 Ni at 2.65 Å, 4 Pt at 2.65 Å and 4 Ga at 2.81 Å [cuboctahedron]", "Ni": "4 Mg at 2.65 Å, 4 Ga at 2.65 Å and 4 Pt at 2.81 Å [cuboctahedron]", "Pt": "4 Mg at 2.65 Å, 4 Ga at 2.65 Å and 4 Ni at 2.81 Å [cuboctahedron]", "Ga": "4 Ni at 2.65 Å, 4 Pt at 2.65 Å and 4 Mg at 2.81 Å [cuboctahedron]"}, "shortest_distances_of_other_pairs_Å": {"Mg–Mg": 3.97, "Ni–Ni": 3.97, "Pt–Pt": 3.97, "Ga–Ga": 3.97}, "lowest_mixture_of_other_formulas": [{"formula": "NiGa", "space_group": "P6/mmm", "share_of_atoms": 0.5, "formation_energy_eV_per_atom": -0.402, "structure_is_by_analogy": true}, {"formula": "MgPt", "space_group": "P4/mmm", "share_of_atoms": 0.5, "formation_energy_eV_per_atom": -0.912, "structure_is_by_analogy": true}], "energy_above_that_mixture_meV_per_atom": 91}, "structure": {"cell": {"a": 3.967, "c": 7.033}, "sites": [["Mg", "2a", 0, 0, 0], ["Ni", "2c", 0, 0.5, 0.25], ["Pt", "2d", 0, 0.5, 0.75], ["Ga", "2b", 0, 0, 0.5]], "relaxed_in": "r²SCAN", "before_relaxation": {"source": "a calculated one from the Alexandria database", "space_group": "I-4m2", "cell": {"a": 4.018, "c": 7.081}, "sites": [["Mg", "2a", 0, 0, 0], ["Ni", "2c", 0, 0.5, 0.25], ["Pt", "2d", 0, 0.5, 0.75], ["Ga", "2b", 0, 0, 0.5]]}}, "notes_on_the_results": {"notes": ["The formation energy is relative to hcp Mg, ferromagnetic fcc Ni, fcc Pt and α-Ga.", "The NiGa in the mixture lies 41 meV per atom below a measured form, which is in space group Pm-3m (COD 1523760).", "No lower state came from starting with parallel or opposed spins."]}, "run_times": {"relaxation_and_ground_state": ["The learned potential PET-OMat, first guess at the structure, which DFT may not use (4 atoms): 10 s on 4 vCPUs (AMD EPYC).", "Our DFT code, r²SCAN single point, 8 runs: from 7 s (4 atoms, 144 k-points, spin-polarised) to 29 s (8 atoms, 300 k-points, spin-polarised, light settings) on 4 vCPUs, summing to 1.8 min.", "Our DFT code, r²SCAN relaxation (4 atoms, 800 k-points, 5 steps): 13 s on 4 vCPUs (AMD EPYC).", "Our DFT code, r²SCAN relaxation (4 atoms, 3,888 k-points, 4 steps): 12 s on 16 vCPUs (AMD EPYC).", "Our DFT code, r²SCAN single point with band energies (4 atoms, 800 k-points, bands at 336 k-points): 18 s on 4 vCPUs (AMD EPYC).", "Our DFT code, r²SCAN single point with density of states (4 atoms, 15×15×15 k-mesh): 24 s on 4 vCPUs (AMD EPYC).", "Our DFT code, r²SCAN+SOC single point with density of states (4 atoms, 15×15×15 k-mesh): 21 s on 16 vCPUs (AMD EPYC).", "Together these used 20 vCPU-minutes."]}}